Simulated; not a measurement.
{"formula": "CdPuO2(TeO3)2", "space_group": "C2/m", "property": "effective masses", "method": {"name": "r²SCAN+rVV10 without spin–orbit coupling or phonons, as the bare bands' conductivity masses, averaged over each edge's carriers at 300 K", "program": "The DFT code and BoltzTraP2 26.3.1"}, "notes": ["The layers lie in the bc plane.", "A carrier's mass is the harmonic mean over directions.", "The distance to the next band is the least at one k-point, among the states within 0.1 eV of the edge.", "A density-of-states mass is that of one band with both spins which would hold as many carriers.", "The moments are held in their order, which a real crystal may have lost at 300 K. Another order, even of nearly the same energy, can halve or double a heavy mass.", "Values are capped at 50 mₑ. A heavier mass is only rough, and the interpolation's noise can make it far too light.", "In reality an actinide's 5f bands are much changed by spin–orbit coupling and by correlation, which are left out, so the figures for any edge that is made of them are only a rough guide.", "Coordinates of k are in the reciprocal axes of the conventional cell.", "The remaining notes are on the crystal's structure and ground state.", "A partly filled 5f shell has several states in r²SCAN, and a calculation can end in one that is up to 0.1 eV per atom above the lowest, with another gap and another ranking of the magnetic orders.", "r²SCAN puts the filled 5f levels of plutonium too high and the empty ones too low, so the real gap may be much wider than r²SCAN's, as it was by 1.5 to 2 eV in our tests of three dioxides.", "With spin–orbit coupling a gap in r²SCAN+rVV10 is usually too narrow, so it needn't be nearer the real one than the gap without.", "r²SCAN+rVV10 can choose the wrong magnetic order, or give one to a crystal that really has none."], "caution": "Some of these results are doubtful; see the notes after them.", "structure": {"cell": {"a": 12.99, "b": 5.981, "c": 5.032, "beta": 110.18}, "sites": [["Cd", "2a", 0, 0, 0], ["Pu", "2d", 0, 0.5, 0.5], ["Te", "4i", 0.1992, 0, 0.7309], ["O", "4i", 0.1627, 0, 0.3423], ["O", "4i", 0.4157, 0, 0.7084], ["O", "8j", 0.1016, 0.223, 0.7755]], "relaxed_in": "r²SCAN+rVV10", "starting_structure": "a calculated one from the Alexandria database"}, "values": {"electron_mass_mₑ": 8.3, "electron_masses_by_direction_mₑ": {"along b": 2.9, "at 2° from c": "over 50", "at 2° from the normal to the bc plane": "over 50"}, "electron_mass_within_layers_mₑ": 5.5, "electron_density_of_states_mass_mₑ": 9.7, "effective_density_of_conduction_states_at_300_K_per_cm3": 7.5e+20, "conduction_bottom_at": "zone-boundary point k = (0.5, 0.5, −0.5)", "distance_to_the_next_conduction_band_of_its_spin_eV": 0.22, "distance_to_the_conduction_bottom_of_the_other_spin_eV": 0.41, "hole_mass_mₑ": 7.3, "hole_masses_by_direction_mₑ": {"along b": 4.5, "at 31° from [101]": 7.7, "at 18° from [10−1]": 16}, "hole_mass_within_layers_mₑ": 6.6, "hole_density_of_states_mass_mₑ": 6.4, "effective_density_of_valence_states_at_300_K_per_cm3": 4.1e+20, "valence_top_at": "zone-boundary point k = (0, 0, 0.5)", "distance_to_the_next_valence_band_of_its_spin_eV": 0.0, "distance_to_the_valence_top_of_the_other_spin_eV": 0.02}, "ground_state": {"method": "r²SCAN+rVV10", "program": "dft", "energy_above_hull_meV_per_atom": 97, "magnetic_order": "ferromagnetic", "kind_of_order_is_decided_in_this_method": false}, "notes_on_the_results": {"notes": ["Electrons, whose edge lies at the zone-boundary point k = (0.5, 0.5, −0.5): 2.89 mₑ along b, 68 at 2° from c and 1100 at 2° from the normal to the bc plane, with a harmonic mean of 8.28. Within the layers the mass runs from 2.89 mₑ along b to 68 along c, with a harmonic mean of 5.54, or 5.46 with the heavier counted as 50. Their density-of-states mass, that of one band with both spins which would hold as many carriers as all their valleys do, is 9.66 mₑ. At the edge's own wavevector, the next band of its spin lies 0.36 eV higher. Among the states within 0.1 eV of the edge, that vertical distance falls to about 0.22 eV. The other spin's edge lies about 0.41 eV higher.", "The gap of these bands, 1.52 eV, is well under HSE06's, 2.71, so their edges may be other states than the real ones, or have other shapes.", "The remaining notes are on the crystal's structure and ground state.", "The ground state's moments on plutonium are the spins alone, without the orbital moments that spin–orbit coupling brings. The real moments on plutonium, and their order, may be quite different, or they may vanish.", "The magnetic order is undecided, since the lowest states are too close to rank with confidence."], "on_the_method": {"known_error": "We have no test on magnets or on bands as narrow as its electrons' and holes', whose masses depend strongly on the functional, and whose real carriers often hop as small polarons."}}, "run_times": {"this_property": ["r²SCAN+rVV10 single point with band energies, 6 runs (12 atoms, 240 k-points, spin-polarised): from 21 s (bands at 85 k-points) to 82 s (bands at 301 k-points) on 16 vCPUs, summing to 4.9 min.", "BoltzTraP2, band interpolation and Boltzmann transport (12 atoms, 7 bands, 462 irreducible k-points): 12 s on 4 vCPUs (Intel Xeon).", "Together these used 79 vCPU-minutes."]}}